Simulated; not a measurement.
{"film": "amorphous Ga–Zn oxide (Ga:Zn = 5:1)", "defect": "one added H", "series": "Added H atoms in amorphous Ga–Zn oxide (Ga:Zn = 5:1), from site to site", "method": "Plane-wave PAW DFT in our DFT code, at the one k-point (¼, ¼, ¼) and at the film's own fixed lattice. r²SCAN found the structures, with the middle of a smooth cutoff at 330 eV in the searches and then at 540 eV. HSE06, DD-PBE0 and HISS are single points at those structures, at 510 eV. DD-PBE0 has 1/ε∞ = 0.309 of exact exchange, by the film's calculated ε∞, and HISS is a double range-separated hybrid. An even number of electrons was relaxed without spin, and then tested for a lower magnetic state in r²SCAN, but in the hybrids only at saddles with a narrow gap. \"HSE06, relaxed\" is no single point, but has each structure converged again in HSE06. At each charge DFT relaxed starting structures about the site, and for a full shell that stayed there a learned potential proposed more. The lowest form at the site was taken, which needn't be the lowest in the cell. Where hops were searched, it then settled, step by step, into any lower minimum that it reaches with its electrons kept, either over less than 0.2 eV or, if that minimum is no hop away, by a way no higher than its lowest hop. Values are for the settled form unless they say otherwise. H was searched throughout one sphere, of radius 3.5 Å about an O, so its forms lie at different places. At +1 it's a hydroxyl. At −1 it was searched as H⁻ on metal, and separately as a hydroxyl beside two electrons that metals trap within 4.2 Å of the H, and a level takes the lower of those in each method unless it says otherwise. That second search mostly began by drawing two metals together as the O between them made way. It had no learned potential, hops or settling, so how fast its form arises is unknown, and charge 0 wasn't started from it. A hop moves an O or H by over 1.5 Å to another site, or changes what an H is bonded to. It keeps any trapped electrons at every minimum and saddle on its way, and in r²SCAN has a barrier back of at least 0.15 eV. Its barrier is r²SCAN's highest saddle over the start, with no zero-point energy or correction for images. Where it has several, those within 0.1 eV of that one were tested too, and some lower ones, as where its prefactor is large. Its rate adds the waiting time over any of them that lengthens the wait by a quarter or more in some method. An untested one may still be the slowest. A rate is along that one way, and counts no time in any minimum but the start. A hop's end may fall further. A single hop may be undone, so these aren't the activation energies of diffusion. Climbing-image nudged elastic bands (NEBs) ran towards the likeliest neighbouring minima. A saddle was sought at each hump, and any that converged was relaxed down both sides, until saddles, or NEBs with no hump, joined the two ends, or a few rounds had run. The lowest hops found are given, with each sort of end in turn. Rates are from harmonic transition-state theory with quantum modes and no thermal expansion, times Skodje and Truhlar's tunnelling factor for a parabolic barrier. A prefactor is one saddle's rate divided by exp(−barrier/kT), so it includes the zero-point energy, which the barrier leaves out. Every method's rate has r²SCAN's prefactor, in which any other mode within 15 cm⁻¹ of zero counts as 15. The modes are the whole cell's, at the lower cutoff. Structures and charges are r²SCAN's. In, Ga and Zn count as bonded to O within 2.65, 2.35 and 2.5 Å, and to H within 2.45, 2.2 and 2.25. A bond to O is broken or made if it passes that by 0.15 Å on both sides. Coordinates are in Å from the O, the vacant site, the H or the middle of two H.", "film's_making": "The film is modelled by 8 cubic, periodic and stoichiometric cells of 174 atoms, with no surface and no hydrogen of their own. A learned potential cooled each from a melt, at 10 K/ps from 1,900 to 700 K, at no pressure. r²SCAN relaxed the cells to zero pressure, though a cube keeps a shear stress of about 1 GPa, and aged them: it put a vacancy (neutral, and +2) or a proton at each O, or a hydride beside each metal atom, relaxed, undid that and relaxed again, and kept any form that was over 0.04 eV lower with no O–O or metal–metal bond. A wider search can still find lower ones. A sputtered or ALD film isn't made so, and its structure may differ.", "known_errors": "At 34 sites r²SCAN's search was repeated with twice the effort and another seed. Of their 50 lowest barriers, 37 stayed within 0.05 eV. The rest moved by a median of 24%, and three several-fold, mostly as the defect began in another form. At the full cutoff and with opposite finite differences, 12 hops' r²SCAN prefactors moved by 0.08 of a decade (root mean square; 20%), but the harmonic approximation itself wasn't tested. Converged again in cells eight times as large, in r²SCAN at the lower cutoff, 61 barriers moved by 0.10 eV (root mean square; 12% of their mean), and most where the defect rearranges the film widely. Nine more had saddles whose filled level lay over r²SCAN's conduction edge or within 0.3 eV of it, and at least four of those ionised. Even with their electrons kept at the defect, the nine fell by 25% on average (17% in HSE06 at those structures), and two by over 75%. At the same structures, 31 r²SCAN barriers differed in VASP by 0.05 eV (root mean square; 6%). Against the RPA at the same structures, 36 barriers of defects with H were on average 12% lower in r²SCAN, and 7 to 8% in HSE06 and DD-PBE0, while HISS's scattered by 12%. For 24 of bare vacancies, the root mean square difference was 5% in HSE06 and DD-PBE0, 10% in r²SCAN and 14% in HISS. ", "lab_check": "We found no measurement of single hops in a film, or of H⁻'s, so only H⁺'s long-range diffusion was tested. For H⁺ in crystalline In₂O₃, HSE06's diffusivity at 450 °C was 6 times the measured one, within our bar of 30 times, but its activation energy was 44% (0.21 eV) too high, which misses our bar of 25%. In amorphous InGaZnO₄, HSE06's diffusivity (a geometric mean of eight cells) was off from four measured ones by a factor of 12 (from the logarithms' root mean square), within the bar of 30, being about 12 times too low at 100 °C and 19 times too high at 400. Its activation energy was 54% (0.44 eV) over the slope through those four, which misses the bar of 25%, and the other methods' were 46 to 68% over. The search was widened after the first comparison, in which HSE06 had a factor of 14 and 61%. The four are from one study, by way of a later paper's figure, of films rich in H whose ratio we took to be 1:1:1, and don't lie on one line: deuterium's slope up to 200 °C is 0.89 eV, and H's from 300 °C is 1.29. In crystalline ZnO, where we set no bar as measured slopes disagree, HSE06's diffusivity at 300 °C was about 85 times two measured ones, which traps may lower. Models of films' anneals and transistors' drift that were built on like calculations have missed their tests against measurements.", "cell": {"atoms": "Ga60 Zn12 O102", "side_Å": 12.86, "film's_density_g/cm³": 5.2}, "site": "cell 7, site 171, an O that was chosen at random, apart from its cell's others", "charges": [{"charge": "+1", "start": {"hydrogen_is": "a hydroxyl", "hydrogen": [{"nearest_O_Å": 0.991, "next_O_Å": 1.83, "between_those_O_Å": 2.73, "nearest_O's_metals": "Ga at 1.89 Å (4 O), Ga at 1.90 Å (4 O)", "Bader_charge_e": 0.64}]}, "search": "18 relaxations at neighbouring places, 27 NEBs and 37 saddles", "hops": [{"hop": "the proton moves to another O", "saddles_on_the_way": 3, "H_moves_Å": [3.25], "film's_change": {"furthest_move": "Ga by 1.61 Å", "move_over_0.5_Å": "2 Ga and 4 O", "bonds_broken": "1 Ga–O", "bonds_made": "3 Ga–O"}, "saddle": {"its_unstable_mode_moves_most": "H", "hydrogen": [{"nearest_O_Å": 1.179, "next_O_Å": 1.31, "between_those_O_Å": 2.47, "nearest_O's_metals": "Ga at 1.96 Å (4 O), Ga at 2.03 Å (5 O), Ga at 2.04 Å (5 O)", "Bader_charge_e": 0.63}], "atoms_within_3.5_Å_of_the_moving_H_xyz": "H 0.00 0.00 0.00; O 1.14 0.28 0.08; O -1.30 -0.07 -0.10; Ga -1.74 -0.26 1.70; Ga 1.00 2.17 -0.63; O -0.55 2.53 0.47; Ga -1.84 -1.41 -1.32; Ga 2.03 0.30 1.82; Ga 2.42 -0.55 -1.29; O -0.84 -1.74 2.28; O 0.86 1.26 2.85; O 2.12 1.20 -2.13; O -0.91 -1.20 -2.88; Ga -2.21 2.40 -0.43; O -1.52 -2.95 -0.39; O 1.98 -1.44 2.41; Ga -0.43 2.51 2.36; O 2.80 -2.05 -0.30; O -1.88 1.35 2.60", "imaginary_wavenumber_cm⁻¹": 787}, "end": {"hydrogen_is": "a hydroxyl", "hydrogen": [{"nearest_O_Å": 0.975, "next_O_Å": 2.23, "between_those_O_Å": 3.03, "nearest_O's_metals": "Ga at 1.96 Å (4 O), Ga at 2.07 Å (5 O), Ga at 2.14 Å (5 O)", "Bader_charge_e": 0.61}]}, "end_over_the_start_eV": {"r²SCAN": 0.45, "HSE06": 0.53, "DD-PBE0": 0.6, "HISS": 0.72, "HSE06, relaxed": 0.54}, "barrier_eV": {"r²SCAN": 0.67, "HSE06": 0.73, "DD-PBE0": 0.82, "HISS": 0.96, "HSE06, relaxed": 0.74}, "barrier's_range_across_methods": {"eV": 0.29, "percent_of_their_mean": 37}, "repeats": [{"method": "Exact exchange with RPA correlation in our DFT code, on r²SCAN's orbitals, with a screening cutoff of 200 eV and at the same k-point and structures. The program warns of so coarse a mesh, but in one InGaZnO₄ cell a 2×2×2 one moved a level and two barriers by under 0.01 eV (about 1% of a barrier).", "barrier_eV": 0.78}], "zero-point_change_eV": -0.17, "other_saddles_that_slow_it": [{"over_r²SCAN's_highest_eV": {"r²SCAN": -0.11, "HSE06": -0.17, "DD-PBE0": -0.23, "HISS": -0.31}, "imaginary_wavenumber_cm⁻¹": 94, "zero-point_change_eV": -0.01, "prefactor_THz": {"100 °C": 3.1, "250 °C": 3.0, "400 °C": 2.9}}], "rates": {"100 °C": {"prefactor_THz": 1200.0, "log10_of_the_rate_per_second": {"r²SCAN": 4.9, "HSE06": 4.7, "DD-PBE0": 3.9, "HISS": 2.2, "HSE06, relaxed": 4.7}, "range_in_decades": 2.8, "H's_rate_over_D's": 1.2}, "250 °C": {"prefactor_THz": 330.0, "log10_of_the_rate_per_second": {"r²SCAN": 7.1, "HSE06": 6.9, "DD-PBE0": 6.4, "HISS": 5.3, "HSE06, relaxed": 6.9}, "range_in_decades": 1.8, "H's_rate_over_D's": 1.1}, "400 °C": {"prefactor_THz": 170.0, "log10_of_the_rate_per_second": {"r²SCAN": 8.2, "HSE06": 8.1, "DD-PBE0": 7.8, "HISS": 7.0, "HSE06, relaxed": 8.1}, "range_in_decades": 1.3, "H's_rate_over_D's": 1.1}}, "notes": ["Its rates, and H's over D's (in r²SCAN), count the other saddle given too, while the barrier and the prefactor beside them are those of r²SCAN's highest alone. A height over it is from single points at both saddles, as the search left them, with spin tested only at a narrow gap. Relaxed HSE06 takes HSE06's."]}, {"hop": "the proton moves to another O", "saddles_on_the_way": 1, "H_moves_Å": [1.61], "film's_change": {"furthest_move": "O by 0.53 Å", "move_over_0.5_Å": "1 O"}, "saddle": {"its_unstable_mode_moves_most": "H", "hydrogen": [{"nearest_O_Å": 1.24, "next_O_Å": 1.27, "between_those_O_Å": 2.51, "nearest_O's_metals": "Ga at 1.88 Å (4 O), Zn at 2.12 Å (5 O), Ga at 2.15 Å (5 O)", "Bader_charge_e": 0.63}], "atoms_within_3.5_Å_of_the_moving_H_xyz": "H 0.00 0.00 0.00; O 0.02 1.06 -0.64; O 0.06 -1.05 0.72; Ga 0.07 2.26 0.80; Ga -0.16 -2.60 -0.27; O 1.45 1.50 1.76; O -2.43 0.39 1.33; O -1.36 -0.53 -2.44; Ga -0.04 -1.29 2.56; Zn -1.54 1.40 -2.05; Ga 2.87 0.91 0.60; Ga 1.40 1.67 -2.17; Ga 0.32 -1.12 -2.91; O 0.83 -2.49 -1.82; O 1.83 -0.04 -2.73; O 2.37 2.30 -0.65; O 3.11 -0.84 1.31; O -1.64 2.96 0.88", "imaginary_wavenumber_cm⁻¹": 1133}, "end": {"hydrogen_is": "a hydroxyl", "hydrogen": [{"nearest_O_Å": 0.996, "next_O_Å": 1.92, "between_those_O_Å": 2.89, "nearest_O's_metals": "Ga at 1.93 Å (4 O), Ga at 2.14 Å (5 O), Zn at 2.18 Å (5 O)", "Bader_charge_e": 0.64}]}, "end_over_the_start_eV": {"r²SCAN": 0.64, "HSE06": 0.65, "DD-PBE0": 0.66, "HISS": 0.67, "HSE06, relaxed": 0.65}, "barrier_eV": {"HSE06": 0.87, "DD-PBE0": 0.91, "HISS": 0.98, "HSE06, relaxed": 0.87}, "barrier's_range_across_methods": {"eV": 0.14, "percent_of_their_mean": 16}, "zero-point_change_eV": -0.15, "rates": {"100 °C": {"prefactor_THz": 1800.0, "log10_of_the_rate_per_second": {"r²SCAN": 3.9, "HSE06": 3.5, "DD-PBE0": 3.0, "HISS": 2.0, "HSE06, relaxed": 3.4}, "range_in_decades": 1.9, "H's_rate_over_D's": 3.7}, "250 °C": {"prefactor_THz": 500.0, "log10_of_the_rate_per_second": {"r²SCAN": 6.6, "HSE06": 6.3, "DD-PBE0": 5.9, "HISS": 5.2, "HSE06, relaxed": 6.3}, "range_in_decades": 1.4, "H's_rate_over_D's": 2.7}, "400 °C": {"prefactor_THz": 260.0, "log10_of_the_rate_per_second": {"r²SCAN": 8.1, "HSE06": 7.9, "DD-PBE0": 7.6, "HISS": 7.1, "HSE06, relaxed": 7.9}, "range_in_decades": 1.1, "H's_rate_over_D's": 2.2}}}, {"hop": "the proton moves to another O", "saddles_on_the_way": 2, "at_the_highest": "a rearrangement on the way", "H_moves_Å": [2.3], "film's_change": {"furthest_move": "Ga by 1.45 Å", "move_over_0.5_Å": "2 Ga and 5 O", "bonds_broken": "1 Ga–O", "bonds_made": "2 Ga–O"}, "saddle": {"its_unstable_mode_moves_most": "Ga", "hydrogen": [{"nearest_O_Å": 0.995, "next_O_Å": 1.69, "between_those_O_Å": 2.64, "nearest_O's_metals": "Ga at 1.83 Å (4 O), Ga at 1.93 Å (4 O)", "Bader_charge_e": 0.63}], "atoms_within_3.5_Å_of_the_moving_H_xyz": "H 0.00 0.00 0.00; O -0.87 0.34 0.35; O 1.53 -0.71 0.04; Ga -1.52 -1.04 1.37; Ga 1.73 1.63 -0.27; Ga -1.44 2.18 0.20; O 0.26 2.73 -0.14; Ga 1.72 -1.14 1.85; O -0.06 -1.80 2.19; Ga 1.60 -2.26 -1.06; O 1.84 1.33 -2.03; O -2.16 -0.75 -2.07; O -0.12 -2.64 -1.67; O 1.63 0.45 2.80; O -2.50 -2.28 0.42", "imaginary_wavenumber_cm⁻¹": 72}, "end": {"hydrogen_is": "a hydroxyl", "hydrogen": [{"nearest_O_Å": 1.014, "next_O_Å": 1.6, "between_those_O_Å": 2.59, "nearest_O's_metals": "Ga at 1.86 Å (4 O), Ga at 1.97 Å (4 O)", "Bader_charge_e": 0.63}]}, "end_over_the_start_eV": {"r²SCAN": 0.58, "HSE06": 0.62, "DD-PBE0": 0.67, "HISS": 0.77, "HSE06, relaxed": 0.62}, "barrier_eV": {"r²SCAN": 0.89, "HSE06": 0.91, "DD-PBE0": 0.94, "HISS": 0.99, "HSE06, relaxed": 0.92}, "barrier's_range_across_methods": {"eV": 0.1, "percent_of_their_mean": 11}, "zero-point_change_eV": -0.03, "rates": {"100 °C": {"prefactor_THz": 9.4, "log10_of_the_rate_per_second": {"r²SCAN": 1.0, "HSE06": 0.7, "DD-PBE0": 0.3, "HISS": -0.3, "HSE06, relaxed": 0.6}, "range_in_decades": 1.3, "H's_rate_over_D's": 1.1}, "250 °C": {"prefactor_THz": 8.1, "log10_of_the_rate_per_second": {"r²SCAN": 4.4, "HSE06": 4.1, "DD-PBE0": 3.9, "HISS": 3.4, "HSE06, relaxed": 4.1}, "range_in_decades": 0.9, "H's_rate_over_D's": 1.1}, "400 °C": {"prefactor_THz": 7.5, "log10_of_the_rate_per_second": {"r²SCAN": 6.2, "HSE06": 6.0, "DD-PBE0": 5.9, "HISS": 5.5, "HSE06, relaxed": 6.0}, "range_in_decades": 0.7, "H's_rate_over_D's": 1.0}}}]}, {"charge": "−1", "start": {"hydrogen_is": "H on metal", "hydrogen": [{"nearest_O_Å": 2.371, "its_metals": "Zn at 1.71 Å (4 O), Ga at 1.74 Å (4 O)", "Bader_charge_e": -0.49}]}, "search": "22 relaxations at neighbouring places, 19 NEBs and 20 saddles", "ionising": "It can give electrons to the conduction band, as it becomes a hydroxyl. In r²SCAN the lowest such way found has its top 1.56 eV over the start. That is only an upper bound, and has no rate, since the band lies well over its true edge at this k-point.", "hops": [{"hop": "H moves among the metals", "saddles_on_the_way": 1, "H_moves_Å": [3.54], "film's_change": {"furthest_move": "O by 0.68 Å", "move_over_0.5_Å": "2 O", "bonds_broken": "1 Zn–O", "bonds_made": "1 Ga–O"}, "saddle": {"its_unstable_mode_moves_most": "H", "hydrogen": [{"nearest_O_Å": 2.229, "its_metals": "Ga at 1.61 Å (4 O), Zn at 2.18 Å (4 O)", "Bader_charge_e": -0.45}], "atoms_within_3.5_Å_of_the_moving_H_xyz": "H 0.00 0.00 0.00; Ga 1.22 -0.32 -1.00; Zn -1.13 -1.82 0.39; O 0.16 -2.00 -0.97; O -0.51 1.21 1.88; O 1.76 1.59 -0.50; Ga 0.61 2.24 0.82; Ga 0.35 -0.17 2.82; O -2.75 -0.75 0.43; O -1.18 -1.14 2.43; Ga -2.27 0.55 1.80; O -0.68 2.89 -0.45; O 2.78 -1.32 -0.57; O 1.20 -0.37 -2.94; O 2.07 -0.71 2.61", "imaginary_wavenumber_cm⁻¹": 190}, "end": {"hydrogen_is": "H on metal", "hydrogen": [{"nearest_O_Å": 2.5, "its_metals": "Ga at 1.61 Å (4 O)", "Bader_charge_e": -0.44}]}, "end_over_the_start_eV": {"r²SCAN": 0.44, "HSE06": 0.44, "DD-PBE0": 0.46, "HISS": 0.49, "HSE06, relaxed": 0.45}, "barrier's_range_across_methods": {"eV": 0.01, "percent_of_their_mean": 1}, "repeats": [{"method": "Exact exchange with RPA correlation in our DFT code, on r²SCAN's orbitals, with a screening cutoff of 200 eV and at the same k-point and structures. The program warns of so coarse a mesh, but in one InGaZnO₄ cell a 2×2×2 one moved a level and two barriers by under 0.01 eV (about 1% of a barrier).", "barrier_eV": 0.87}], "zero-point_change_eV": -0.03, "rates": {"100 °C": {"prefactor_THz": 33.0, "log10_of_the_rate_per_second": {"r²SCAN": 2.1, "HSE06": 2.2, "DD-PBE0": 2.1, "HISS": 2.1, "HSE06, relaxed": 2.2}, "range_in_decades": 0.2, "H's_rate_over_D's": 1.3}, "250 °C": {"prefactor_THz": 32.0, "log10_of_the_rate_per_second": {"r²SCAN": 5.3, "HSE06": 5.4, "DD-PBE0": 5.3, "HISS": 5.4, "HSE06, relaxed": 5.4}, "range_in_decades": 0.1, "H's_rate_over_D's": 1.2}, "400 °C": {"prefactor_THz": 32.0, "log10_of_the_rate_per_second": {"r²SCAN": 7.1, "HSE06": 7.2, "DD-PBE0": 7.2, "HISS": 7.2, "HSE06, relaxed": 7.2}, "range_in_decades": 0.1, "H's_rate_over_D's": 1.2}}}, {"hop": "H moves among the metals", "saddles_on_the_way": 2, "at_the_highest": "a rearrangement on the way", "H_moves_Å": [3.67], "film's_change": {"furthest_move": "O by 0.57 Å", "move_over_0.5_Å": "2 O"}, "saddle": {"its_unstable_mode_moves_most": "H", "hydrogen": [{"nearest_O_Å": 2.333, "its_metals": "Ga at 1.55 Å (3 O)", "Bader_charge_e": -0.37}], "atoms_within_3.5_Å_of_the_moving_H_xyz": "H 0.00 0.00 0.00; Ga -0.47 -0.43 -1.41; Zn -1.90 1.07 0.78; O -1.11 1.92 -0.72; O 0.50 -2.07 -1.16; O 1.40 -0.96 1.77; O 2.01 1.40 -0.25; Ga 1.68 -1.99 0.25; O -2.01 -0.75 1.63; Ga 0.61 2.56 -0.79; O -2.36 -0.91 -1.20; Zn 2.22 0.84 1.66; Ga -2.46 -1.98 0.35; O -0.61 0.01 -3.20; Ga 3.17 0.34 -1.24", "imaginary_wavenumber_cm⁻¹": 73}, "end": {"hydrogen_is": "H on metal", "hydrogen": [{"nearest_O_Å": 2.231, "its_metals": "Ga at 1.56 Å (4 O), Ga at 1.97 Å (4 O)", "Bader_charge_e": -0.45}]}, "end_over_the_start_eV": {"r²SCAN": 0.53, "HSE06": 0.52, "DD-PBE0": 0.54, "HISS": 0.57, "HSE06, relaxed": 0.53}, "barrier_eV": {"r²SCAN": 0.9, "HSE06": 0.91, "DD-PBE0": 0.95, "HISS": 0.98, "HSE06, relaxed": 0.92}, "barrier's_range_across_methods": {"eV": 0.08, "percent_of_their_mean": 8}, "zero-point_change_eV": -0.02, "other_saddles_that_slow_it": [{"over_r²SCAN's_highest_eV": {"r²SCAN": -0.01, "HSE06": -0.01, "DD-PBE0": -0.02, "HISS": -0.05}, "imaginary_wavenumber_cm⁻¹": 103, "zero-point_change_eV": -0.01, "prefactor_THz": {"100 °C": 5.6, "250 °C": 6.2, "400 °C": 6.6}}], "rates": {"100 °C": {"prefactor_THz": 9.7, "log10_of_the_rate_per_second": {"r²SCAN": 0.5, "HSE06": 0.4, "DD-PBE0": -0.1, "HISS": -0.4, "HSE06, relaxed": 0.3}, "range_in_decades": 0.8, "H's_rate_over_D's": 1.0}, "250 °C": {"prefactor_THz": 9.6, "log10_of_the_rate_per_second": {"r²SCAN": 4.0, "HSE06": 3.9, "DD-PBE0": 3.5, "HISS": 3.4, "HSE06, relaxed": 3.8}, "range_in_decades": 0.6, "H's_rate_over_D's": 1.0}, "400 °C": {"prefactor_THz": 9.7, "log10_of_the_rate_per_second": {"r²SCAN": 5.9, "HSE06": 5.8, "DD-PBE0": 5.6, "HISS": 5.5, "HSE06, relaxed": 5.8}, "range_in_decades": 0.4, "H's_rate_over_D's": 1.0}}, "notes": ["Its rates, and H's over D's (in r²SCAN), count the other saddle given too, while the barrier and the prefactor beside them are those of r²SCAN's highest alone. A height over it is from single points at both saddles, as the search left them, with spin tested only at a narrow gap. Relaxed HSE06 takes HSE06's."]}]}], "note_on_the_runs": "A run of rough relaxations has up to four, with the time of all and the steps of the longest.", "run_times": ["rough r²SCAN relaxations of a search, in our DFT code, 11 runs (175 atoms): 211 to 770 s each on 4 vCPUs (AMD EPYC, Intel Xeon).", "rough r²SCAN bands, with their saddles and descents, in our DFT code, 46 runs (175 atoms): 532 to 9,528 s each on 4 vCPUs (AMD EPYC, Intel Xeon).", "r²SCAN saddle search and single point, in our DFT code, 6 runs (175 atoms): 177 to 395 s each on 8 vCPUs (AMD EPYC, Intel Xeon).", "single points in HSE06, DD-PBE0, HISS, with the search for lower states, in our DFT code, 10 runs (175 atoms): 38 to 52 s each on one H100.", "HSE06 saddle search and single point, in our DFT code, 5 runs (175 atoms): 26 to 44 s each on one H100.", "r²SCAN relaxation and single point, in our DFT code, 5 runs (175 atoms): 262 to 491 s each on 8 vCPUs (Intel Xeon).", "HSE06 relaxation and single point, in our DFT code, 5 runs (175 atoms): 21 to 26 s each on one H100.", "the whole cell's rough r²SCAN force constants, by finite differences, in our DFT code, 9 runs (175 atoms): 175 to 233 s each on one H100.", "single point with r²SCAN, then the RPA, in our DFT code, 4 runs (175 atoms): 87 to 95 s each on one H100.", "single points in r²SCAN, HSE06, DD-PBE0, HISS, with the search for lower states, in our DFT code, 4 runs (175 atoms): 42 to 49 s each on one H100."]}